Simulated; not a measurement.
{"formula": "NbPt2", "space_group": "Immm", "property": "relaxed structure and formation energy", "method": {"name": "r²SCAN", "program": "our DFT code", "known_error": "On alloys and other crystals with few anions or none in our tests, it missed measured formation enthalpies by 0.05 eV per atom and volumes by 1.5% on average."}, "notes": ["A learned potential took the relaxation's first steps, and DFT finished it. No distortion of lower symmetry was looked for, except any that an order of spins or orbitals brings, so the crystal may be unstable against one.", "The values with spin–orbit coupling rest on a further run, with no atom moved. All the others leave it out. In our tests on six compounds, our DFT code and VASP differed by 0.01 eV per atom on average in the coupling's effect on the formation energy.", "The hull is built from a list of measured and predicted phases of these elements, in the same method. Most of those were relaxed by a learned potential and then loosely by DFT, which in a few left the potential's cell as it was.", "In our tests the cohesive energies of 22 transition metals missed by 0.4 eV per atom on average, and a compound carries its elements' errors in proportion.", "The states at the Fermi level are averaged over about 0.1 eV.", "The formation energy is relative to bcc Nb and fcc Pt."], "caution": "Some of these results are doubtful; see the notes after them.", "structure": {"cell": {"a": 2.808, "b": 3.969, "c": 8.519}, "sites": [["Nb", "2a", 0, 0, 0], ["Pt", "4i", 0, 0, 0.3356]], "relaxed_in": "r²SCAN", "before_relaxation": {"source": "a measured one from the Crystallography Open Database", "space_group": "Immm", "cell": {"a": 2.801, "b": 3.951, "c": 8.459}, "sites": [["Nb", "2a", 0, 0, 0], ["Pt", "4i", 0, 0, 0.337]]}}, "values": {"formation_energy_eV_per_atom": -0.771, "energy_above_hull_meV_per_atom": 0, "cohesive_energy_eV_per_atom": 6.7, "band_gap_eV": 0.0, "states_at_fermi_level_per_eV_per_atom": 0.53, "unenhanced_sommerfeld_coefficient_mJ_per_K2_per_mol_of_atoms": 1.26, "density_g_per_cm3": 16.9, "volume_Å3_per_atom": 15.82, "magnetic_order": "none", "formation_energy_with_spin_orbit_eV_per_atom": -0.749, "band_gap_with_spin_orbit_eV": 0.0, "states_at_fermi_level_with_spin_orbit_per_eV_per_atom": 0.53, "dimensions_of_bonding": 3, "is_polar": false, "nearest_neighbours_Å": {"Pt–Pt": 2.8, "Nb–Pt": 2.81}, "neighbours": {"Nb": "10 Pt (8 at 2.81 and 2 at 2.86 Å) and 2 Nb at 2.81 Å [cuboctahedron]", "Pt": "7 Pt (1 at 2.80, 2 at 2.81 and 4 at 2.83 Å) and 5 Nb (4 at 2.81 and 1 at 2.86 Å) [cuboctahedron]"}, "lowest_mixture_of_other_formulas": [{"formula": "Nb2Pt3", "space_group": "Immm", "share_of_atoms": 0.556, "formation_energy_eV_per_atom": -0.724, "structure_is_from": "Alexandria"}, {"formula": "NbPt3", "space_group": "Pmmn", "share_of_atoms": 0.444, "formation_energy_eV_per_atom": -0.724, "structure_is_from": "the Materials Project"}], "energy_above_that_mixture_meV_per_atom": -47}, "measured": ["Measured at an unlisted temperature: a = 2.801 Å, b = 3.951 Å and c = 8.459 Å (Giessen and Grant, Journal of the Less-Common Metals 8, 114, 1965; COD 1523673). The relaxed volume is 1.4% larger. In the measured cell, the relaxed fractional coordinates put every atom within 0.02 Å of its measured place.", "Measured: volume 15.60 Å³/atom (diffraction)."], "notes_on_the_results": {"notes": ["Learned potentials relaxed some other structures of this formula and put them higher, and DFT didn't calculate them, so one may still be lower. The nearest is in space group I4/mmm, and is estimated to lie about 45 meV per atom higher.", "The relaxed crystal is itself among the listed phases, one from the Materials Project, and the Materials Project or the COD lists a sample in its space group.", "No lower state came from starting with parallel or opposed spins."]}, "run_times": {"relaxation_and_ground_state": ["Our DFT code, r²SCAN single point, 12 runs: from 2 s (3 atoms, 648 k-points, light settings) to 61 s (6 atoms, 512 k-points, spin-polarised, light settings) on 4 vCPUs, summing to 3.4 min.", "Our DFT code, r²SCAN relaxation (3 atoms, 960 k-points, 6 steps): 17 s on 4 vCPUs (AMD EPYC).", "Our DFT code, r²SCAN relaxation (3 atoms, 4,608 k-points, 7 steps): 30 s on 16 vCPUs (Intel Xeon).", "Our DFT code, r²SCAN single point with band energies (3 atoms, 960 k-points, bands at 645 k-points): 28 s on 4 vCPUs (Intel Xeon).", "Our DFT code, r²SCAN single point with density of states (3 atoms, 3,087 k-points): 28 s on 4 vCPUs (Intel Xeon).", "Our DFT code, r²SCAN+SOC single point with density of states (3 atoms, 3,087 k-points): 30 s on 16 vCPUs (AMD EPYC).", "Together these used 34 vCPU-minutes."]}}